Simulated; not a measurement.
{"formula": "Ca3PbPo4", "space_group": "Pmmm", "property": "orbital make-up of the electronic states", "method": {"name": "r²SCAN+rVV10, with Löwdin's projections of the states", "program": "our DFT code", "known_error": "In our tests on 61 crystals, our DFT code and VASP agreed within 0.05 eV on a centre and 1 point on a share nine times in ten, but another choice of orbitals often changes a share by 10 to 60% of itself, and typically moves a centre by 0.1 eV, or by 0.3 for an early metal's d and 0.7 for a metal's p."}, "notes": ["Our DFT code projects the states on free atoms' orbitals, made orthogonal by Löwdin's method, and our own script averages over energy, so counts and shares are approximate.", "A shell's centre is the mean energy of the middle 80% of its filled states, over all its element's atoms, and its marks are the means around their 10% and 90% points. Its count includes its share of the bonds, so a formally empty shell has one too.", "Energies are from the valence-band top, and states are counted down to −17 eV. A shell may have gaps between its marks, so its centre is a mean and needn't be a level. Weight in a distant band can pull a mark far out, and the centre too.", "The shares of the highest filled and the lowest empty state are means over any states that are degenerate with them. Those within 0.3 eV can differ, since a flatter band nearby can outweigh that state.", "The rest of the states lies in shells that aren't named, such as most elements' outer s, or in no orbital, as between the atoms. Most metals' empty p shells aren't projected on, so their neighbours' counts and shares take in part of that weight.", "The empty d shell of Ca is projected on for the shares, and not for the counts.", "The d shell of Ca is wide enough to take in part of the neighbours' states, so its weight in the filled states can be too high.", "These states are calculated without spin–orbit coupling, which would split Pb 6p and Po 6p, and could mix or swap the make-up of the band edges.", "The remaining notes are on the crystal's structure and ground state.", "Nearly all the compounds of Po from which the hull is built are copies of like elements' compounds, so a missing competing phase is likelier than usual.", "The ground state's two gaps alone don't show whether spin–orbit coupling has inverted the bands.", "Without spin–orbit coupling, the gap in r²SCAN+rVV10 of a compound of Pb, Bi or Po can be far wider than the real one, as it is in PbTe and Bi₂Te₃.", "With spin–orbit coupling a gap in r²SCAN+rVV10 is usually too narrow, unless the bands are inverted, so it needn't be nearer the real one than the gap without."], "structure": {"cell": {"a": 4.622, "b": 6.535, "c": 9.269}, "sites": [["Ca", "1a", 0, 0, 0], ["Ca", "2t", 0.5, 0.5, 0.249], ["Pb", "1c", 0, 0, 0.5], ["Po", "1e", 0, 0.5, 0], ["Po", "1g", 0, 0.5, 0.5], ["Po", "2s", 0.5, 0, 0.2454]], "relaxed_in": "r²SCAN+rVV10", "starting_structure": "a guess, made by putting other elements into a structure that a learned potential had relaxed, and scaling its cell"}, "values": {"filled_shells": {"Pb 6s": {"electrons_per_atom": 2.0, "centre_eV": -7.54, "lower_mark_eV": -9.2, "upper_mark_eV": -2.1}, "Pb 6p": {"electrons_per_atom": 1.8, "centre_eV": -2.98, "lower_mark_eV": -9.8, "upper_mark_eV": -1.3}, "Po 6p": {"electrons_per_atom": 5.1, "centre_eV": -1.69, "lower_mark_eV": -3.1, "upper_mark_eV": -0.6}}, "shares_within_0.3_eV_of_the_valence_band_top_percent": {"Po 6p": 78, "Pb 6s": 9, "Ca 3d": 7, "Pb 6p": 3, "the rest": 2}, "shares_within_0.3_eV_of_the_conduction_band_bottom_percent": {"Pb 6p": 79, "Po 6p": 8, "Ca 3d": 2, "Pb 6s": 1, "the rest": 10}, "shares_of_the_highest_filled_state_percent": {"Po 6p": 77, "Pb 6s": 14, "Ca 3d": 8, "the rest": 1}, "shares_of_the_lowest_empty_state_percent": {"Pb 6p": 89, "the rest": 11}}, "ground_state": {"method": "r²SCAN+rVV10", "program": "our DFT code", "energy_above_hull_meV_per_atom": 14, "magnetic_order": "none"}, "run_times": {"this_property": ["Our DFT code, r²SCAN+rVV10 single point with density of states, 2 runs (8 atoms, 72 k-points, 648-point k-mesh for the density of states): 25 to 28 s each on 16 vCPUs (Intel Xeon).", "Of these, the runs added for the analysis of the shells (methods run: r²SCAN+rVV10) used 7.5 vCPU-minutes.", "Of these, the runs added for the analysis of the band edges (methods run: r²SCAN+rVV10) used 6.7 vCPU-minutes.", "A calculation may also rest on runs that weren't added for it."]}}